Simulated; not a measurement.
{"formula": "PtRu2O6", "space_group": "P-3m1", "property": "effective masses", "method": {"name": "r²SCAN without spin–orbit coupling or phonons, as the bare bands' conductivity masses, averaged over each edge's carriers at 300 K", "program": "The DFT code and BoltzTraP2 26.3.1", "known_error": "We have no test on magnets, whose masses depend strongly on the functional."}, "notes": ["A carrier's mass is the harmonic mean over directions.", "The distance to the next band is the least at one k-point, among the states within 0.1 eV of the edge.", "Spin–orbit coupling on its heavy atoms can change the masses markedly.", "The moments are held in their order, which a real crystal may have lost at 300 K. Another order, even of nearly the same energy, can halve or double a heavy mass.", "The remaining notes are on the crystal's structure and ground state.", "The magnetic orders were compared without spin–orbit coupling, which is strong on Ru, and can change which is lowest.", "r²SCAN can choose the wrong magnetic order, or give one to a crystal that really has none."], "caution": "Some of these results are doubtful; see the notes after them.", "structure": {"cell": {"a": 8.672, "c": 4.571}, "sites": [["Pt", "1a", 0, 0, 0], ["Pt", "2d", "1/3", "2/3", 0.4764], ["Ru", "6g", 0.3562, 0, 0], ["O", "6i", 0.1187, 0.8813, 0.7949], ["O", "6i", 0.2228, 0.7772, 0.234], ["O", "6i", 0.445, 0.555, 0.727]], "relaxed_in": "r²SCAN", "starting_structure": "a calculated one from the Alexandria database"}, "values": {"electron_mass_mₑ": 1.7, "electron_masses_by_direction_mₑ": {"in the ab plane": 2.6, "along c": 0.99}, "electron_density_of_states_mass_mₑ": 2.2, "effective_density_of_conduction_states_at_300_K_per_cm3": 8.1e+19, "distance_to_the_next_conduction_band_of_its_spin_eV": 0.09, "hole_mass_mₑ": 2.3, "hole_masses_by_direction_mₑ": {"in the ab plane": 3.8, "along c": 1.3}, "hole_density_of_states_mass_mₑ": 4.2, "effective_density_of_valence_states_at_300_K_per_cm3": 2.1e+20, "distance_to_the_next_valence_band_of_its_spin_eV": 0.03}, "ground_state": {"method": "r²SCAN", "program": "dft", "energy_above_hull_meV_per_atom": 95, "magnetic_order": "antiferromagnetic"}, "notes_on_the_results": {"notes": ["The gap of these bands, 0.16 eV, is well under HSE06's, 1.41, but HSE06 can overstate the gaps of such compounds, so either may be the nearer.", "The real crystal may be a metal, without these band edges.", "The magnetic cell is twice as large as the crystal's primitive cell. That folds the bands, so the next band can be the same one, brought from another wavevector.", "The remaining notes are on the crystal's structure and ground state.", "The ground state's band edges weren't searched for again with spin–orbit coupling, so its gap with that may be too wide.", "Without a U, the gap in r²SCAN of a compound with moments on an open d shell can be several times too narrow."]}, "run_times": {"this_property": ["r²SCAN single point with band energies, 7 runs (54 atoms, 180 k-points, spin-polarised): from 85 s (bands at 19 k-points) to 5.5 min (bands at 160 k-points) on 16 vCPUs (AMD EPYC), summing to 28 min.", "BoltzTraP2, band interpolation and Boltzmann transport (54 atoms, 24 bands, 270 irreducible k-points): 6 s on 4 vCPUs (AMD EPYC).", "Together these used 7.5 vCPU-hours."]}}